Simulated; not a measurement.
{"material": "A free film of hexagonal (P-3m1) La2O3 with (0001) faces, 4 layers of cations thick, at +2% biaxial strain, bare", "series": ["A free film of hexagonal (P-3m1) La2O3 with (0001) faces, 4 layers of cations thick, bare. What changes is the strain."], "method": "Plane-wave PAW DFT in VASP 6.6.1, with static nuclei and a 600 eV cutoff, on a neutral periodic film of La4O6 with 14 Å of vacuum and a dipole correction. It was cut from the crystal's r²SCAN+rVV10 structure (indexed on a cell of 3.927, 3.927 and 6.079 Å at 90.0°, 90.0° and 120.0°), with a face of 4.006 × 4.006 Å at 60.0°. Energies are on a 2×4 k-mesh that is shifted off Γ. Levels are on a 4×4 one with Γ, which can miss a band's edge, and so are HSE06's energies, as differences from r²SCAN+rVV10's. One-shot HSE06 is HSE06's energy and levels on r²SCAN+rVV10's orbitals, without self-consistency. There is no vibrational energy, substrate or electrode. The learned potential PET-MAD, with an electrostatic term of ours, relaxed 129 arrangements of a face on 1 cut between the layers of cations, with the inside held, and then 31 whole films. With its steps, r²SCAN+rVV10 relaxed 2 structures, and this is the lowest that keeps the phase. The others ended +0.30 eV from it. No larger cell was searched, and no other phase unless the film fell into it. Every atom was free, with no symmetry. The other functionals' values are single points on that structure and on its crystal's. By our own marks, a film keeps its phase if at most a twentieth of its middle layers' bonds break, as few are new, and as vectors they lie within 0.35 Å of the crystal's on average. A bond that moves by over 1.2 Å counts as broken.", "known_errors": ["r²SCAN+rVV10's bare surface energies, as means over Wulff shapes, against 17 measured on oxides, nearly all by calorimetry on powders: 28% off on average (our mark is 25%), and 7 are too large in size; the changes between them are 79% off (mark 50%), and 37 of 49 go the right way. This missed our marks. The measurements disagree too: monoclinic ZrO2 has 3.45 J/m² by its heat of solution (Radha et al., 2009), and 1.93 by that of adsorbing water (Drazin and Castro, 2015).", "r²SCAN+rVV10's shifts of the outer atoms, against 18 from diffraction on TiO2, Al2O3, MgO and ZnO: 64% off on average (our mark is 40%), and 12 are too large in size; 16 of 18 have the right sign. This missed our marks.", "The crystals' ionisation energies in HSE06, one-shot or self-consistent, against 9 from photoemission on oxides and GaN: 7% off on average (our mark is 10%), and 3 are too large in size; the changes between them are 71% off (mark 50%), and 24 of 27 go the right way. This missed our marks.", "A search with twice the effort, from another seed, found a lower form, by over 0.02 J/m², in 0 of 40 bare films that keep their phase. The largest gain was 0.00 J/m², or 0% of their mean surface energy.", "The records give the forms so found, but a film with no such start may have missed as much.", "In PBEsol, Quantum ESPRESSO's energies for each area differ from VASP's by 1.1% on average, in 82 of our bare films.", "On average over the 28 of our bare La2O3 films that had both, one-shot HSE06 differs from self-consistent HSE06 by 0.1% in the energy for each area, +0.13 eV (+2.4%) in the ionisation energy and +0.15 eV (+3.5%) in the gap."], "thickness_at_the_crystal's_density_nm": 1.18, "r²SCAN+rVV10_phase": "Of the 20 bonds that its middle has as cut, it has broken 0, and it has made 0 new. As vectors they lie 0.01 Å from the crystal's. The coordination there is 6.1. So it keeps its phase.", "energies": {"about": "The film's energy over that of its crystal under the same strain, for the area of its two faces, so it's their mean.", "surface_energy_J_per_m2": {"r²SCAN+rVV10": 1.054, "r²SCAN": 0.878, "PBEsol": 0.88, "LDA": 1.048, "one-shot HSE06": 0.82, "HSE06": 0.821, "spread_as_percent_of_the_main_value": 22}, "the_compound's_usual_phase": "hexagonal (P-3m1)", "the_film's_energy_over_that_phase's_crystal_meV_per_cation": {"r²SCAN+rVV10": 479.2, "r²SCAN": 400.0, "PBEsol": 416.0, "LDA": 501.0, "one-shot HSE06": 386.4, "HSE06": 386.3}, "its_own_crystal's_part_of_that_meV_per_cation": {"r²SCAN+rVV10": 22.0, "r²SCAN": 19.2, "PBEsol": 34.1, "LDA": 46.4, "one-shot HSE06": 30.6, "HSE06": 30.4}}, "r²SCAN+rVV10_stress": {"about": "The film's stress beyond its crystal's, as the mean of its two faces. It's positive where a face would shrink, and x is along the cell's first axis.", "surface_stress_N_per_m": {"xx": 3.08, "yy": 3.14, "xy": 0.01}, "the_crystal's_own_GPa": {"xx": 4.26, "yy": 4.27, "xy": 0.0}}, "levels_eV": {"the_top's_vacuum_over_the_bottom's": {"r²SCAN+rVV10": 0.0, "r²SCAN": 0.0, "PBEsol": 0.0, "LDA": 0.0, "HSE06": 0.0}, "about_the_edges": "Against the vacuum beside each face. The film's own edges are its last filled and first empty levels, wherever in the film they lie. The crystal's edges are those of the bulk, placed by the mean potential at the middle layers' cations, so they leave out surface states and confinement.", "the_film's_own_edges": {"r²SCAN+rVV10": {"top": {"ionisation_energy": 5.46, "electron_affinity": 1.14}, "bottom": {"ionisation_energy": 5.46, "electron_affinity": 1.14}, "gap": 4.32}, "one-shot HSE06": {"top": {"ionisation_energy": 6.16, "electron_affinity": 1.03}, "bottom": {"ionisation_energy": 6.17, "electron_affinity": 1.04}, "gap": 5.13}, "HSE06": {"top": {"ionisation_energy": 6.06, "electron_affinity": 1.05}, "bottom": {"ionisation_energy": 6.06, "electron_affinity": 1.05}, "gap": 5.01}}, "the_crystal's_edges": {"r²SCAN+rVV10": {"top": {"ionisation_energy": 5.31, "electron_affinity": 1.17}, "bottom": {"ionisation_energy": 5.31, "electron_affinity": 1.17}, "gap": 4.14}, "one-shot HSE06": {"top": {"ionisation_energy": 5.99, "electron_affinity": 0.65}, "bottom": {"ionisation_energy": 5.99, "electron_affinity": 0.65}, "gap": 5.34}, "HSE06": {"top": {"ionisation_energy": 5.9, "electron_affinity": 0.63}, "bottom": {"ionisation_energy": 5.91, "electron_affinity": 0.64}, "gap": 5.27}}}, "r²SCAN+rVV10_structure": {"about": "Coordinations are Hoppe's effective ones, with their weighted bond lengths. An anion's charge is Bader's, with its hydrogens'. A face's anions are those down to 1.2 Å under its outer layer of cations.", "space_group_within_0.05_A": "P-3m1", "its_cut_leaves_two_like_faces": true, "the_crystal": {"coordination": 6.1, "bond_A": 2.471, "bader_charge_e": 2.08, "anions": ["2 O on 4 cations at 2.40 Å, -1.37 e", "1 O on 6 cations at 2.73 Å, -1.43 e"]}, "layers_of_cations_from_the_top": {"coordination": [5.0, 6.1, 6.1, 5.0], "bond_A": [2.472, 2.472, 2.472, 2.472], "bader_charge_e": [2.09, 2.08, 2.08, 2.09]}, "spacings_between_them_A": [2.888, 3.032, 2.888], "their_changes_from_the_crystal's_percent": [0.0, 0.1, 0.0], "each_face's_anions_and_any_foreign_ones_inside": {"top": ["1 O on 3 cations at 2.38 Å, -1.38 e"], "bottom": ["1 O on 3 cations at 2.38 Å, -1.38 e"]}, "cell_A": [[4.006, 0.0, 0.0], [2.003, 3.469, 0.0], [0.0, 0.0, 23.9]], "fractional_positions": {"O": "0.7345 0.6348 0.7075; 0.0684 0.9672 0.6232; 0.4017 0.3004 0.5373; 0.7352 0.6335 0.4627; 0.0681 0.9671 0.3768; 0.4024 0.2992 0.2925", "La": "0.4007 0.3021 0.6843; 0.7350 0.6338 0.5634; 0.4019 0.3000 0.4366; 0.7364 0.6318 0.3157"}}, "run_times": ["a crystal's r²SCAN+rVV10 relaxation in VASP, with steps from PET-MAD, 2 runs (5 atoms): 341 to 461 s each on 8 vCPUs (AMD EPYC, Intel Xeon).", "a search of the faces with the learned potential PET-MAD, 2 runs (10 atoms): 83 to 101 s each on 16 vCPUs (AMD EPYC, Intel Xeon).", "a film's r²SCAN+rVV10 relaxation in VASP, with steps from PET-MAD, 2 runs (10 atoms): 249 to 397 s each on 8 vCPUs (AMD EPYC).", "a film's single points in VASP, in r²SCAN+rVV10, r²SCAN, PBEsol and the LDA, with Bader's charges by critic2 (10 atoms): 273 s on 8 vCPUs (Intel Xeon).", "a film's one-shot HSE06 single point in VASP, after one in r²SCAN+rVV10 (10 atoms): 189 s on 16 vCPUs (AMD EPYC).", "a film's HSE06 single point in VASP, after one in r²SCAN+rVV10 (10 atoms): 1,690 s on 16 vCPUs (AMD EPYC).", "a crystal's single points in VASP, in r²SCAN+rVV10, r²SCAN, PBEsol and the LDA, with Bader's charges by critic2, 3 runs (5 atoms): 153 to 186 s each on 8 vCPUs (AMD EPYC).", "a crystal's one-shot HSE06 single point in VASP, after one in r²SCAN+rVV10, 3 runs (5 atoms): 111 to 155 s each on 8 vCPUs (AMD EPYC, Intel Xeon).", "a crystal's HSE06 single point in VASP, after one in r²SCAN+rVV10, 3 runs (5 atoms): 1,448 to 2,116 s each on 16 vCPUs (AMD EPYC)."]}